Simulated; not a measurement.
{"formula": "Ca5LaZn6", "space_group": "Cmmm", "property": "orbital make-up of the electronic states", "method": {"name": "r²SCAN, with Löwdin's projections of the states", "program": "our DFT code", "known_error": "In our tests on 61 crystals, our DFT code and VASP agreed within 0.05 eV on a centre and 1 point on a share nine times in ten, but another choice of orbitals often changes a share by 10 to 60% of itself, and typically moves a centre by 0.1 eV, or by 0.3 for an early metal's d and 0.7 for a metal's p."}, "notes": ["Our DFT code projects the states on free atoms' orbitals, made orthogonal by Löwdin's method, and our own script averages over energy, so counts and shares are approximate.", "A shell's centre is the mean energy of the middle 80% of its filled states, over all its element's atoms, and its marks are the means around their 10% and 90% points. Its count includes its share of the bonds, so a formally empty shell has one too.", "In our tests against measurement (in arXiv:1505.05245 and arXiv:2007.11150), r²SCAN put the d states of Zn and Cd 1.6 to 3.2 eV too high.", "Energies are from the Fermi level, and states are counted down to −12 eV, or −17 for La 5d and Zn 3d. A shell may have gaps between its marks, so its centre is a mean and needn't be a level. Weight in a distant band can pull a mark far out, and the centre too.", "Densities of states are of both spins, and are converged to about 5%, except beside narrow peaks and in dips. Those at the Fermi level are averaged over about 0.1 eV, so beside a steep edge they take in its tail.", "The empty d shell of Ca is projected on for the shares, and not for the counts.", "The d shells of Ca and La are wide enough to take in part of the neighbours' states, so their weight in the filled states and at the Fermi level can be too high.", "The f shell of La is empty in the free atom, so its count is mixed in from other states, and its weight in the filled states and at the Fermi level depends much on the projection."], "caution": "Some of these results are doubtful; see the notes after them.", "values": {"filled_shells": {"La 5d": {"electrons_per_atom": 3.4, "centre_eV": -1.54, "lower_mark_eV": -4.2, "upper_mark_eV": -0.3}, "La 4f": {"electrons_per_atom": 0.2, "centre_eV": -0.77, "lower_mark_eV": -3.8, "upper_mark_eV": -0.1}, "Zn 3d": {"electrons_per_atom": 10.0, "centre_eV": -7.17, "lower_mark_eV": -7.2, "upper_mark_eV": -7.1}}, "states_at_the_fermi_level_per_eV_per_atom": 0.64, "mean_states_per_eV_per_atom_in_ranges_from_the_fermi_level": {"−1.5 to 0 eV": 0.61, "−0.3 to 0 eV": 0.68, "0 to 0.3 eV": 0.57, "0 to 1.5 eV": 0.56}, "shares_at_the_fermi_level_percent": {"Ca 3d": 38, "La 5d": 14, "La 4f": 2, "the rest": 45}, "states_at_the_fermi_level_per_eV_per_atom_of_its_element": {"Ca 3d": 0.59, "La 5d": 1.11, "La 4f": 0.16, "Zn 3d": 0.006}}, "structure": {"cell": {"a": 5.199, "b": 15.562, "c": 7.351}, "sites": [["Ca", "2a", 0, 0, 0], ["Ca", "4i", 0, 0.3349, 0], ["Ca", "4j", 0, 0.3309, 0.5], ["La", "2d", 0, 0, 0.5], ["Zn", "4l", 0, 0.5, 0.2559], ["Zn", "8n", 0, 0.1676, 0.2495]], "relaxed_in": "r²SCAN", "starting_structure": "a calculated one from the Alexandria database"}, "ground_state": {"method": "r²SCAN", "program": "our DFT code", "energy_above_hull_meV_per_atom": 20, "magnetic_order": "none"}, "notes_on_the_results": {"notes": ["Within 1.5 eV of the Fermi level the density of states, per eV and atom and averaged over about 0.1 eV, is highest (0.82) at −0.75 eV. Within 1.5 eV of the Fermi level it is lowest (0.28) at the lower end of that range.", "The rest of the states lies in shells that aren't named, such as most elements' outer s, or in no orbital, as between the atoms. At the Fermi level it is so large that the named shells are a poor description. Most metals' empty p shells aren't projected on, so their neighbours' counts and shares take in part of that weight."]}, "run_times": {"this_property": ["Our DFT code, r²SCAN single point with density of states, 2 runs (12 atoms, 245 k-points, 1,521-point k-mesh for the density of states): 37 to 51 s each on 16 vCPUs (AMD EPYC).", "Of these, the runs added for the analysis of the shells (methods run: r²SCAN) used 9.9 vCPU-minutes.", "Of these, the runs added for the analysis of the Fermi level (methods run: r²SCAN) used 14 vCPU-minutes.", "A calculation may also rest on runs that weren't added for it."]}}